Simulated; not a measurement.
{"formula": "Cu2AgAu2Ga2", "space_group": "C2/m", "property": "electric field gradients and quadrupole couplings", "method": {"name": "r²SCAN", "program": "dft", "known_error": "These runs use's own PAW data, which differ from the ground state's."}, "notes": ["The gradients are for atoms at rest. Vzz is the tensor's principal value of largest size. A coupling is the size of eQVzz/h, for the isotope's tabulated quadrupole moment Q (Stone, IAEA, INDC(NDS)-0833, 2021).", "Spin–orbit coupling is left out, which can move the gradients at and beside Au. In our tests it moved some heavy elements' by next to nothing, and Bi's in Bi₂Se₃ by over half."], "caution": "Some of these results are doubtful; see the notes after them.", "values": {"sites": {"Cu": {"Vzz_1e21_V_per_m2": 1.5, "asymmetry": 0.89, "isotope": "63Cu", "quadrupole_coupling_size_MHz": 7.98, "highest_NQR_line_MHz": 4.49}, "Ag": {"Vzz_1e21_V_per_m2": -6.54, "asymmetry": 0.08}, "Au": {"Vzz_1e21_V_per_m2": 8.22, "asymmetry": 0.9, "Vzz_axis": "along b", "isotope": "197Au", "quadrupole_coupling_size_MHz": 109, "highest_NQR_line_MHz": 61.3}, "Ga": {"Vzz_1e21_V_per_m2": -1.87, "asymmetry": 0.49, "isotope": "69Ga", "quadrupole_coupling_size_MHz": 7.72, "highest_NQR_line_MHz": 4.01}}}, "structure": {"cell": {"a": 8.948, "b": 3.382, "c": 7.051, "beta": 94.17}, "sites": [["Cu", "4i", 0.1407, 0, 0.4509], ["Ag", "2a", 0, 0, 0], ["Au", "4i", 0.2734, 0, 0.8186], ["Ga", "4i", 0.4432, 0, 0.3066]], "relaxed_in": "r²SCAN", "starting_structure": "a calculated one from the Alexandria database"}, "ground_state": {"method": "r²SCAN", "program": "dft", "energy_above_hull_meV_per_atom": 73, "magnetic_order": "none"}, "notes_on_the_results": {"notes": ["By Löwdin's projections in the DFT code, Au's d orbitals hold 9.69 electrons, and dxy + dx²−y² − (dxz + dyz)/2 − dz² is −0.01, with z along the axis of Vzz. These counts move charge from anions to cations, so they compare only between sites with like neighbours, and to about 0.03 electron. A positive imbalance makes Vzz more positive, but uneven p orbitals, which aren't counted, often outweigh it.", "The gradient at Au is less sure than the known error says. Those of linear gold(I) were 11 to 38% too small, and those of square-planar gold(III) up to 1.9 mm/s off, most of all where the measured one is near zero.", "At Cu, Ag and Ga, a coarser mesh of k-points may change the gradient by up to a quarter, or by 0.04 × 10²¹ V/m² where it is small.", "Where the asymmetry is near 1, Vzz's sign and axis say little."]}, "run_times": {"this_property": ["r²SCAN single point with electric field gradients (7 atoms, 3,888 k-points): 35 s on 16 vCPUs (Intel Xeon).", "r²SCAN single point with electric field gradients on a coarser k-mesh as a check (7 atoms, 1,920 k-points): 93 s on 4 vCPUs (Intel Xeon).", "r²SCAN single point (7 atoms, 800 k-points): 40 s on 4 vCPUs (AMD EPYC).", "Together these used 18 vCPU-minutes."]}}